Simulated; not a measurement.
{"formula": "La3Mo4O16F", "space_group": "P-1", "property": "point defect", "of": {"defect": "Dy on La's site", "site": ["La", "2i", 0.2162, 0.7206, 0.3774]}, "method": {"name": "HSE06 supercell at one k-point, with the atoms held where r²SCAN left them after a search in PBEsol, and corrected for its size, with the 4f electrons of Dy held in the core, as many as Dy³⁺ has", "program": "VASP 6.6.1, with our DFT code for the band gap and the permittivities, and pydefect 0.10.1 for the correction", "known_error": "This sort of defect wasn't checked systematically, but donors' levels deeper than 0.1 eV were 0.3 eV from measured ones on average, and anion vacancies' 0.5 eV; any level at which the 4f shell of Dy gains or loses an electron is missing, and so is any charge that needs one."}, "notes": ["An electron that might trap itself beside it wasn't sought. Only the nearest neighbours are listed, so longer bonds may be left out.", "In such a compound of Mo, HSE06's gap may be too wide as well as too narrow, and the levels' depths err with it.", "The remaining notes are on the crystal's structure and ground state.", "In a wide-gap oxide of Ti, V, Nb, Ta, Mo or W, the gap in r²SCAN is typically 0 to 15% below the measured edge of absorption, by our tests."], "caution": "Some of these results are doubtful; see the notes after them.", "structure": {"cell": {"a": 7.255, "b": 7.461, "c": 14.74, "alpha": 102.36, "beta": 101.33, "gamma": 100.24}, "sites": [["La", "2i", 0.1085, 0.1643, 0.2389], ["La", "2i", 0.2162, 0.7206, 0.3774], ["La", "2i", 0.2797, 0.6555, 0.1052], ["Mo", "2i", 0.1603, 0.4255, 0.8309], ["Mo", "2i", 0.2286, 0.2598, 0.4883], ["Mo", "2i", 0.3089, 0.0918, 0.015], ["Mo", "2i", 0.4003, 0.9246, 0.6715], ["O", "2i", 0.0291, 0.7859, 0.2139], ["O", "2i", 0.0697, 0.2275, 0.5616], ["O", "2i", 0.0915, 0.5448, 0.9321], ["O", "2i", 0.1249, 0.543, 0.7412], ["O", "2i", 0.1429, 0.9613, 0.9081], ["O", "2i", 0.164, 0.4168, 0.4186], ["O", "2i", 0.191, 0.9176, 0.7151], ["O", "2i", 0.2086, 0.0572, 0.3921], ["O", "2i", 0.24, 0.3051, 0.0436], ["O", "2i", 0.2631, 0.9957, 0.1141], ["O", "2i", 0.3346, 0.8928, 0.5466], ["O", "2i", 0.3951, 0.388, 0.8611], ["O", "2i", 0.4349, 0.8498, 0.2765], ["O", "2i", 0.4505, 0.8272, 0.0001], ["O", "2i", 0.4635, 0.3375, 0.5595], ["O", "2i", 0.4752, 0.2444, 0.3], ["F", "2i", 0.2317, 0.4854, 0.2309]], "relaxed_in": "r²SCAN", "starting_structure": "a calculated one from the Materials Project"}, "values": {"host_band_gap_eV": 5.09, "stable_charges": null, "transition_levels": [{"charges": "+1/0", "above_valence_band_eV": null, "below_conduction_band_eV": null}]}, "ground_state": {"method": "r²SCAN", "program": "our DFT code", "energy_above_hull_meV_per_atom": 8, "magnetic_order": "none"}, "notes_on_the_results": {"notes": ["Charges from +2 to −2 were calculated, in a supercell of 96 atoms whose images lie 9.4 Å apart. There, at one mean-value k-point, away from Γ, VASP relaxed 17 defect structures with PBEsol, and then, with r²SCAN, the best at each charge that the defect held. A relaxation stops, often at its first step in the second functional, once it is predicted to gain under 4 meV more in the first or 8 meV in the second, and that gain is counted. One that runs out of steps may have up to 50 meV left. The size correction (after Kumagai and Oba) uses a static permittivity of 11.8 to 14.1 by axis. Of three sites it is on the one that is lowest at a charge of 0, by 0.22 and 0.25 eV in PBEsol. Its other charges were started only there, and on another site its levels may differ.", "VASP then ran HSE06 on two of the defect's structures and on the perfect cell, with the atoms held. Those are the states that were stable in r²SCAN or might become so, and the hybrid hasn't tested any other charge. The valence-band top is the perfect cell's highest level, moved by r²SCAN's step from its k-point to the true top, and the gap of 5.1 eV is HSE06's by our DFT code.", "The study in r²SCAN has these doubts. A hole traps itself beside it by 0.78 eV, and in the perfect crystal by 1.06 eV, so the defect hardly binds it, and the energy and levels at a charge of +1 aren't counted. The hybrid ran only on its structures, so a level beside a charge of +1 isn't settled here either.", "As the Fermi level rises through the gap, the defect's charge seems to go from +1 to 0. (+1/0) isn't settled, and came out 0.50 eV above the valence-band top and 4.59 eV below the conduction-band bottom. No negative state was found to be stable in the gap.", "Counting from the valence-band top, the study from r²SCAN's energies, in the same gap, has (+1/0) at 0.78 eV. That study's energy at a charge of +1 isn't plain r²SCAN's, whose self-interaction tends to spread a carrier. The trapped hole's energy is taken from its orbital, as calculated in the same structure without that carrier. Not all of that study's levels are settled.", "At a charge of 0, it has 7 O at 2.32 to 2.59 Å and 1 F at 2.37 Å, where La had 8 O at 2.45 to 2.85 Å and 1 F at 2.51 Å (of which 1 O is now 3.20 Å away). At a charge of +1, with one unpaired electron and 74% of the atoms' spin on two O, it has 1 F at 2.31 Å and 8 O at 2.32 to 2.91 Å, where La had 8 O at 2.45 to 2.85 Å and 1 F at 2.51 Å.", "At a charge of +1, HSE06 leaves a force of 0.8 eV/Å, net of any in the perfect cell, on an atom, so that state might gain up to some tenths of an eV by relaxing. With self-interaction taken out, the study in r²SCAN traps a hole 0.78 eV from the valence-band top, at a charge of +1. Methods can differ by half an eV or more on such a carrier, even on one structure.", "At a charge of +2 at least one starting structure didn't settle, or rearranged the whole cell, and is left out. The 4f electrons of Dy are held in the core, so any band edge, level or trapping that they would bring is left out."]}, "run_times": {"this_property": ["Our DFT code, r²SCAN single point (48 atoms, 18 k-points): 17 s on 16 vCPUs (AMD EPYC).", "Our DFT code, HSE06 single point with band energies (48 atoms, 8 k-points, bands at 5 k-points): 8.1 min on 32 vCPUs (AMD EPYC).", "Our DFT code, r²SCAN single point with band energies (48 atoms, 32 k-points, bands at 4 k-points): 11 s on 16 vCPUs (AMD EPYC).", "Our DFT code, r²SCAN DFPT Γ-point phonons, permittivity and Born charges with their ground state (48 atoms, 18 k-points, further k-points of its own for the field's response): 5.0 min on 16 vCPUs (AMD EPYC).", "pydefect, finite-size charge corrections, 24 runs: 2 to 9 s each on 4 vCPUs, summing to 90 s.", "Its runs, timed or not, include those on the perfect crystal, and the semilocal search for the defect's structures."]}}